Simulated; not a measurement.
{"guest": "Sc", "face": "NiSi(010)", "about": "Sc in place of Ni, from the face inwards. That bears on whether it gathers at the face of a growing film of NiSi, or is buried in it. The face was cut from the crystal with a = 5.16, b = 3.36, c = 5.60 Å, with Ni and Si outermost.", "method": "Plane-wave PAW DFT in VASP 6.6.1, with its usual datasets at 450 eV. rev-vdW-DF2 made the structures, from the proposals of the learned potential PET-MAD. RPBE, BEEF-vdW and r²SCAN+rVV10 are single points on those, with all lengths scaled to each one's own lattice. The face is an ideal one, in a small cell with no other defect, and energies are electronic unless they say otherwise. The slab is Ni28Si28, 10.0 Å thick with its lowest 16 atoms held, in a cell of 0.58 nm² by 23.6 Å. Its k-mesh is 3×3 for structures and 5×5 for energies, which are extrapolated from a Gaussian smearing of 0.2 eV, and have a dipole correction. The slab's runs have no spin, and each state was tested for a magnet from one start in rev-vdW-DF2. Against rev-vdW-DF2's, lengths are +1.0% in RPBE, +0.5% in BEEF-vdW, -0.8% in r²SCAN+rVV10. The guest is counted from solid Sc, and the atom that it replaces from ferromagnetic solid Ni, which needn't be in equilibrium with this compound.", "search": "One Ni atom was replaced in each of 4 of its planes. At each site, PET-MAD relaxed 32 starts up to 1.5 Å off the site, and DFT the lowest one or two that stayed within 2.4 Å of it and left the other atoms on theirs. Any structure in which whole planes of the film had slid was set aside, even if lower, since these values are for the unfaulted film. The guest may be lower between the atoms, on top of the face, or where a neighbour has filled the site, none of which is sought here, and nor is any barrier.", "known_errors": ["Our check against measurements, mostly quoted ones, had only lone atoms in pure metals, with no halogen and only two on a lattice site. It added the interstitials' zero-point energies. For the deepest H's energy against the enthalpy of solution in the bulk, in 14 cases (H), rev-vdW-DF2 was off by a mean 0.11 eV (24% of their mean size), and by 21% in the changes between them, which met our mark. The first figure is 42% in RPBE, 52% in BEEF-vdW and 23% in r²SCAN+rVV10. For the face's state against the deepest, beside the enthalpy of segregation, in 15 cases (C, S, Si and H), rev-vdW-DF2 was off by a mean 0.29 eV (23% of their mean size), and by 56% in the changes between them, which missed our mark. The first figure is 25% in RPBE, 25% in BEEF-vdW and 30% in r²SCAN+rVV10. Those on a lattice site were off by 0.70 eV (50%) and 0.75 eV (79%), against measurements that we had marked beforehand as weak.", "In random samples, the differences between a case's states and tops moved by a mean 0.01 eV (1% of their mean size) and at most 0.10 eV, in 174 cases, with two more k-points each way in rev-vdW-DF2. Lone atoms' formation energies then moved by a mean 0.01 eV (1% of their mean size) and at most 0.14 eV, in 171 cases. The Bader charges' grid wasn't tested.", "Our DFT code, a second code with its own datasets, differed on the energies between states and tops by a mean 0.02 eV (1% of their mean size) and at most 0.14 eV, in 122 cases, and in r²SCAN+rVV10 by a mean 0.02 eV (1% of their mean size) and at most 0.15 eV, in 122 cases. It didn't repeat the formation energies.", "On lattice sites, a larger slab moved those differences in rev-vdW-DF2 by a mean 0.11 eV (13% of their mean size) and at most 0.53 eV, in 18 cases, and the formation energies by a mean 0.09 eV (5% of their mean size) and at most 0.59 eV, in 20 cases.", "Between the atoms, a larger slab moved those differences in rev-vdW-DF2 by a mean 0.08 eV (4% of their mean size) and at most 0.37 eV, in 9 cases, and the formation energies by a mean 0.05 eV (4% of their mean size) and at most 0.20 eV, in 9 cases.", "With three times the starts, on the same potential, 1 of 119 states and 1 of 15 tops were new or over 0.05 eV lower."], "sites": [{"site_under_the_outermost_atoms_Å": 0.1, "the_guest_lies": "beside or over the vacancy, rather than in it", "formation_energy_eV": {"rev-vdW-DF2": -0.74, "RPBE": -0.59, "BEEF-vdW": -0.67, "r²SCAN+rVV10": -0.91, "range": "0.32 eV, 44% of their mean size", "signs": "agree"}, "energy_over_that_at_5.0_Å_eV": {"rev-vdW-DF2": -2.64, "RPBE": -2.52, "BEEF-vdW": -2.51, "r²SCAN+rVV10": -3.13, "range": "0.62 eV, 23% of their mean size", "signs": "agree"}, "in_rev-vdW-DF2": {"move_off_the_site_Å": 1.05, "height_over_the_clean_face's_outermost_atoms_Å": 0.68, "nearest_neighbours_Å": {"Si": [2.63, 2.69, 2.84, 2.86, 3.1, 3.17], "Ni": [2.7, 2.8]}, "bader_charge_e": 1.39, "largest_move_of_a_film_atom_Å": 0.25, "it_and_its_neighbours_Å": "Sc 0.00 0.00 0.68; Si 0.83 2.41 0.04; Si -0.78 -0.91 -1.72; Ni -0.55 -2.52 -0.12; Ni -0.77 1.38 -1.63; Si 1.68 -2.20 0.06; Si -2.32 1.59 0.19; Si 2.23 -0.20 -1.46; Si -2.63 -1.64 0.04"}}, {"site_under_the_outermost_atoms_Å": 1.6, "outcome": "No minimum was found with the guest on that site. DFT's starts ended 2 with one of the film's atoms moved by over 1.5 Å."}, {"site_under_the_outermost_atoms_Å": 3.3, "the_guest_lies": "in the site", "formation_energy_eV": {"rev-vdW-DF2": 1.69, "RPBE": 1.73, "BEEF-vdW": 1.64, "r²SCAN+rVV10": 1.98, "range": "0.34 eV, 19% of their mean size", "signs": "agree"}, "energy_over_that_at_5.0_Å_eV": {"rev-vdW-DF2": -0.2, "RPBE": -0.2, "BEEF-vdW": -0.2, "r²SCAN+rVV10": -0.23, "range": "0.03 eV, 14% of their mean size", "signs": "agree"}, "in_rev-vdW-DF2": {"move_off_the_site_Å": 0.44, "height_over_the_clean_face's_outermost_atoms_Å": -3.06, "nearest_neighbours_Å": {"Si": [2.53, 2.58, 2.58, 2.62, 2.69, 2.69], "Ni": [2.62, 2.63, 2.7, 2.95, 2.96]}, "bader_charge_e": 1.29, "largest_move_of_a_film_atom_Å": 0.57, "it_and_its_neighbours_Å": "Sc 0.00 0.00 -3.06; Si 2.45 0.57 -3.27; Si -0.82 -1.36 -5.10; Si -0.95 -1.43 -1.14; Ni -2.36 -1.12 -3.22; Si -0.38 2.08 -1.50; Ni 1.63 -1.15 -1.36; Si -0.40 1.94 -4.88; Si -2.39 1.24 -3.25; Ni 1.55 -1.08 -4.99; Ni 1.21 2.68 -3.25; Ni -0.08 0.35 -0.12"}}, {"site_under_the_outermost_atoms_Å": 5.0, "the_guest_lies": "in the site", "formation_energy_eV": {"rev-vdW-DF2": 1.9, "RPBE": 1.93, "BEEF-vdW": 1.84, "r²SCAN+rVV10": 2.22, "range": "0.38 eV, 19% of their mean size", "signs": "agree"}, "in_rev-vdW-DF2": {"move_off_the_site_Å": 0.32, "height_over_the_clean_face's_outermost_atoms_Å": -4.84, "nearest_neighbours_Å": {"Si": [2.52, 2.55, 2.56, 2.6, 2.64, 2.66], "Ni": [2.61, 2.62, 2.65, 2.87]}, "bader_charge_e": 1.26, "largest_move_of_a_film_atom_Å": 0.42, "it_and_its_neighbours_Å": "Sc 0.00 0.00 -4.84; Si -2.47 -0.51 -4.89; Si 0.78 1.44 -6.80; Si 0.87 1.46 -2.93; Si 0.42 -1.94 -3.17; Ni -1.58 1.16 -3.12; Ni 2.34 1.19 -4.88; Si 0.41 -1.89 -6.64; Ni -1.58 1.14 -6.64; Si 2.38 -1.18 -4.89; Ni -1.21 -2.60 -4.90"}}], "doubts": ["Some of these results are doubtful; see the notes after them."], "notes_on_the_results": {"doubts": ["The state at 0.1 Å isn't the lowest that was found. A structure with one of the film's atoms moved by over 1.5 Å lies 0.05 eV lower, in rev-vdW-DF2 on the structures' mesh, and such structures weren't sought for themselves.", "The state at 3.3 Å isn't the lowest that was found. A structure with one of the film's atoms moved by over 1.5 Å lies 1.23 eV lower, in rev-vdW-DF2 on the structures' mesh, and such structures weren't sought for themselves."]}, "run_times": ["rev-vdW-DF2 single points on a crystal at several volumes in VASP, 3 runs (1 to 8 atoms): 356 to 1,259 s each on 16 vCPUs (AMD EPYC).", "RPBE single points on a crystal at several volumes in VASP, 3 runs (1 to 8 atoms): 41 to 200 s each on 16 vCPUs (AMD EPYC).", "BEEF-vdW single points on a crystal at several volumes in VASP, 3 runs (1 to 8 atoms): 380 to 592 s each on 16 vCPUs (AMD EPYC).", "r²SCAN+rVV10 single points on a crystal at several volumes in VASP, 3 runs (1 to 8 atoms): 106 to 719 s each on 16 vCPUs (AMD EPYC).", "a search with the learned potential PET-MAD, 5 runs (56 atoms): 40 to 92 s each on 16 vCPUs (AMD EPYC, Intel Xeon).", "rev-vdW-DF2 relaxation of a slab in VASP, with the learned potential PET-MAD choosing the steps, 12 runs (56 atoms): 355 to 2,076 s each on 16 vCPUs (AMD EPYC, Intel Xeon).", "rev-vdW-DF2 single point on a slab in VASP, with Bader's charges by critic2, 4 runs (56 atoms): 396 to 728 s each on 16 vCPUs (AMD EPYC, Intel Xeon).", "RPBE, BEEF-vdW and r²SCAN+rVV10 single points on a slab in VASP, 4 runs (56 atoms): 1,853 to 2,534 s each on 16 vCPUs (AMD EPYC).", "rev-vdW-DF2 test for spin in VASP, 4 runs (56 atoms): 1,198 to 6,134 s each on 16 vCPUs (AMD EPYC, Intel Xeon)."]}